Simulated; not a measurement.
{"formula": "Ag2Al2Se3S", "space_group": "C2", "property": "lattice thermal conductivity", "of": {"temperature_K": 300}, "method": {"name": "the phonons' Boltzmann equation with three-phonon, four-phonon and isotope scattering, and wave-like tunnelling between branches, on forces from r²SCAN", "program": "The DFT code, phono3py 4.13 and FourPhonon 1.3, with our own scripts for the force constants", "known_error": "In our test of r²SCAN near 300 K on 7 crystals with such strongly damped phonons, it was typically a factor of 1.4 from the measured value, and mostly too low."}, "notes": ["Se and S are ordered here on sites with like surroundings, over which a real sample may mix them at random. The conductivity is the ordered model's. Scattering by disorder is left out, so the disordered alloy's may be several times lower, above all where it mixes unlike masses.", "The conductivity is a mean over directions, for the perfect lattice as it is at 0 K, whether or not that survives to this temperature.", "The force constants were fitted to the forces in 178 randomly displaced supercells, with Born charges found by perturbation theory with r²SCAN.", "The strongest bonds set the cubic forces' share, which says little of a loosely held atom.", "The carriers' medians are weighted by the heat that each mode carries, and that of the free path needn't be the product of the other two. These medians follow whichever modes still carry the heat, so more scattering can raise them.", "Branches are counted from the lowest at each wavevector.", "The phonons' mesh has 1,430 wavevectors, and a listed mode's share of the heat is that of all its equivalent wavevectors together. The modes nearest Γ also stand for the longer waves that the mesh misses, so their shares, and those of the lowest frequencies, depend on the mesh. The four-phonon rates are sampled at random, so the lifetime and share of a mode that is scattered mostly that way can be far off.", "Tunnelling between branches is in the conductivity, and is left out of the shares of the heat and of the medians.", "The grains' walls are taken to scatter every phonon. The values by axis within one grain have the bulk crystal's tunnelling.", "An element's sites are numbered in the order in which the structure lists them.", "Wavevectors q are in the reciprocal axes of the conventional cell.", "The remaining notes are on the crystal's structure and ground state.", "r²SCAN puts Cu's and Ag's filled d levels too high, so such a compound's gap is typically 0.6 to 1.1 eV too narrow, and can close."], "caution": "Some of these results are doubtful; see the notes after them.", "structure": {"cell": {"a": 12.223, "b": 5.982, "c": 5.883, "beta": 118.28}, "sites": [["Ag", "4c", 0.1158, 0, 0.8415], ["Al", "4c", 0.1233, 0.489, 0.3775], ["Se", "2a", 0, 0.7069, 0], ["Se", "4c", 0.2539, 0.7348, 0.7204], ["S", "2b", 0, 0.296, 0.5]], "relaxed_in": "r²SCAN", "starting_structure": "a calculated one from the Open Quantum Materials Database"}, "values": {"conductivity_W_per_m_K": 0.66, "conductivity_by_axis_W_per_m_K": {"a": 0.71, "b": 0.7, "c": 0.63}, "principal_conductivities_W_per_m_K": [0.56, 0.7, 0.72], "isotopically_pure_conductivity_W_per_m_K": 0.66, "conductivity_in_100_nm_grains_W_per_m_K": 0.58, "conductivity_by_axis_within_one_100_nm_grain_W_per_m_K": {"a": 0.61, "b": 0.6, "c": 0.56}, "frequency_below_which_heat_is_carried_in_100_nm_grains_cm-1": {"50%": 41, "90%": 349}, "percent_of_heat_by_the_lowest_three_branches_in_100_nm_grains": 49, "lattice_thermal_diffusivity_mm2_per_s": 0.41, "isochoric_heat_capacity_MJ_per_m3_K": 1.6, "heat_carriers": {"median_free_path_nm": 4.5, "median_speed_km_per_s": 1.4, "median_lifetime_ps": 3.8, "percent_of_heat_capacity_that_carries_half_the_heat": 1.8}, "frequency_below_which_heat_is_carried_cm-1": {"50%": 35, "90%": 246}, "percent_of_heat_by_frequency_cm-1": {"0 to 50": 66, "50 to 100": 12, "100 to 150": 8, "150 to 200": 1, "200 to 250": 3, "250 to 300": 0, "300 to 350": 1, "350 to 400": 5, "over 400": 4}, "percent_of_heat_by_branch": {"1": 20, "2": 27, "3": 9, "4": 7, "5": 8, "6": 5, "7 to 24": 26}, "modes_that_carry_the_most_heat": [{"branch": 1, "at": "q = (0, 1/11, 0)", "equivalent_wavevectors": 2, "frequency_cm-1": 10, "speed_km_per_s": 2.0, "lifetime_ps": 59, "percent_of_heat": 2.5}, {"branch": 2, "at": "q = (0, 1/11, 0)", "equivalent_wavevectors": 2, "frequency_cm-1": 12, "speed_km_per_s": 2.2, "lifetime_ps": 49, "percent_of_heat": 2.4}, {"branch": 2, "at": "q = (0, 1/11, 1/13)", "equivalent_wavevectors": 4, "frequency_cm-1": 14, "speed_km_per_s": 2.1, "lifetime_ps": 26, "percent_of_heat": 2.1}, {"branch": 1, "at": "q = (1/5, 0, −1/13)", "equivalent_wavevectors": 2, "frequency_cm-1": 9, "speed_km_per_s": 1.7, "lifetime_ps": 63, "percent_of_heat": 2.0}, {"branch": 2, "at": "q = (1/5, 0, −1/13)", "equivalent_wavevectors": 2, "frequency_cm-1": 15, "speed_km_per_s": 2.3, "lifetime_ps": 33, "percent_of_heat": 2.0}, {"branch": 2, "at": "q = (1/5, 1/11, −1/13)", "equivalent_wavevectors": 4, "frequency_cm-1": 14, "speed_km_per_s": 1.8, "lifetime_ps": 32, "percent_of_heat": 1.9}, {"branch": 1, "at": "q = (1/5, 1/11, −1/13)", "equivalent_wavevectors": 4, "frequency_cm-1": 13, "speed_km_per_s": 1.8, "lifetime_ps": 30, "percent_of_heat": 1.7}, {"branch": 2, "at": "q = (0, 0, 1/13)", "equivalent_wavevectors": 2, "frequency_cm-1": 11, "speed_km_per_s": 2.2, "lifetime_ps": 33, "percent_of_heat": 1.5}], "heat_capacity_weighted_anharmonic_linewidth_percent_of_frequency": 4.6, "cubic_forces_at_classical_thermal_displacements_percent_of_harmonic": 21, "four_phonon_percent_of_heat_carrying_phonons_scattering": 30, "tunnelling_percent_of_conductivity": 20}, "ground_state": {"method": "r²SCAN", "program": "dft", "energy_above_hull_meV_per_atom": 3, "magnetic_order": "none"}, "notes_on_the_results": {"notes": ["The direction of the lowest principal value lies 15° from the normal to a and b.", "The conductivity would be 40% higher without four-phonon scattering, and 1% lower in the relaxation-time approximation.", "Our own correction for the longest sound waves, which phono3py's mesh samples poorly, gives 9% of the conductivity.", "Tunnelling isn't calculated again for the mean values without four-phonon scattering, with one isotope of each element and in grains, but is held at 0.13 W/(m K).", "By the fitted force constants, the lowest optical mode at Γ is 26 cm⁻¹, with 73% of its kinetic energy on Ag and 22% on Se (16% on Se2); and the lowest mode of the waves that double the cell, at q = (1, 0, 1/2), is 28 cm⁻¹, with 63% of its kinetic energy on Ag and 32% on Se (21% on Se2 and 12% on Se1). Under 40 cm⁻¹ the fit can be off by tens of cm⁻¹, and can hide a weak instability.", "At 300 K its phonons are strongly damped. Heat then also shifts their frequencies, which is left out, and can change the value by a third or more.", "A separate calculation of its harmonic spectrum, by frozen waves, found no imaginary mode at its own wavevectors."]}, "run_times": {"this_property": ["Drawing of randomly displaced supercells: 1 s on 4 vCPUs (Intel Xeon).", "r²SCAN single point, 113 runs: from 10 s (24 atoms, 9 k-points) to 84 s (32 atoms, 2×2×2 k-mesh) on 4 vCPUs, summing to 52 min.", "r²SCAN single point, 69 runs: from 6 s (40 atoms, 9 k-points) to 41 s (40 atoms, 3×3×3 k-mesh) on 16 vCPUs, summing to 13 min.", "r²SCAN DFPT permittivity and Born charges with their ground state (8 atoms, 75 k-points, further k-points of its own for the field's response): 77 s on 4 vCPUs (Intel Xeon 6975P-C).", "phono3py and FourPhonon, phonon Boltzmann transport with three-phonon scattering and randomly sampled four-phonon processes, after a fit of force constants to given forces (8 atoms, 1,430 three-phonon q-points): 5.3 min on 16 vCPUs (Intel Xeon).", "Together these used 8.5 vCPU-hours."]}}